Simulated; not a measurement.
{"material": "amorphous Hf₀.₆Sc₀.₄O₁.₈ on monolayer WSe₂", "family": "amorphous insulators on monolayer channels", "design": {"channel": "WSe2", "host": "Hf", "guest": "Sc", "share": 0.4, "nitrogen": 0}, "what": "one periodic stack of amorphous Hf₀.₆Sc₀.₄O₁.₈ and monolayer WSe₂, with two interfaces", "formula": "Hf27Sc18W12H8O85Se24", "method": "A stack is periodic, with one perfect trigonal prismatic sheet of 12 formula units between the two faces of a film of the insulator. The film was melted and quenched alone by the learned potential PET-MAD, with every mass set to 25 u, and four hydrogens on each face, which extra anions balance (two H₂O in an oxide). Restraints kept it within 21 Å, the anions apart, and each hydrogen on an anion near its face. That potential, with D3's dispersion, laid the sheet on the film and set the stack's height. Then r²SCAN+rVV10 relaxed its atoms for up to about eight steps at Γ, and r²SCAN at one other k-point lined up the sheet and the film's middle by the potentials at their atoms. The insulator's edges are medians over 6 cells of the glass alone, which PET-MAD quenched and r²SCAN relaxed. They are from PBE0 with 1/ε∞ of exact exchange, in one snapshot of PET-MAD's zero-point and 300 K vibrations. The sheet is cut from the 2H crystal, as r²SCAN+rVV10 relaxes that. Its edges are the free sheet's in HSE06, each moved as spin–orbit coupling moves r²SCAN's. The code is our DFT code, but for the crystal, the spin–orbit shifts and the glass's ε∞, which are VASP's.", "check_against_measurements": {"summary": "This method failed its check, against 20 barriers for holes by photoemission on MoS₂ and WS₂ of one or more layers. A change of insulator was 1.31 eV off (root mean square), where 0.5 was allowed and predicting no change gives 1.28. The values were 1.0 eV off, and the worst, one each of TiO₂ and ZnO, 2.5 eV. Three changes of channel on silica were 0.95 eV off, against 0.57. Six conduction edges by internal photoemission were from 0.4 eV too low to 1.4 eV too high. These figures are from before hydrogen was tethered to the anions in the melt. The channel's gap, which the barrier for electrons subtracts, is unchecked, as are the density, the permittivity and the bonds.", "properties": {}}, "caveats": ["The barriers rest on the dipoles of the film's faces, which the potential and the assumed amount of hydrogen set, and the standard errors leave that out. The potential feels no long-range field, and nothing keeps a film unpolarised. So a stack's barriers are for the film's middle, between faces whose own can differ by 2 eV. An insulator that is grown on a sheet may meet it quite differently, and its screening of the sheet's gap isn't included.", "A stack has a gap if r²SCAN gives it over 0.3 eV at its one k-point. The others are averaged in, and the mean is unsound if they are the majority.", "By our own rule, a cell is partly crystallised if its cations' strongest Bragg peak is over half a perfect crystal's. Glassy ones have 0.15 to 0.4 of it, and some lie between.", "The hybrid's gaps of these glasses can miss those of real films by about 2 eV either way. Silica's is 9.9 eV against a measured 8.9 (Afanas'ev and Stesmans, 2000).", "The quick quench leaves defects in some films, such as molecules of water, or silicon with under four anions."], "this_stack": {"electron_barrier_ev": 1.424, "hole_barrier_ev": 2.888, "r2scan_gap_at_one_k_point_ev": 2.315}, "mean_of_all_stacks": {"electron_barrier_ev": 1.854, "hole_barrier_ev": 2.458, "percent_with_a_gap": 100.0}, "partly_crystallised": false, "strongest_bragg_peak_of_the_cations": 0.262, "closest_pair_across_without_hydrogen": {"atoms": "Se–O", "angstrom": 3.15}, "hydrogens_on_no_anion": 0, "quench_ps": 14.4, "structure_from_learned_potential": {"lattice_angstrom": [[11.424, 0.0, 0.0], [-5.712, 9.894, 0.0], [0.0, 0.0, 27.112]], "sites_fractional": [["W", 0.1741, 0.6702, 0.06], ["Se", 0.8396, 0.337, 0.9981], ["Se", 0.8398, 0.337, 0.1212], ["W", 0.34, 0.0041, 0.0593], ["Se", 0.0072, 0.6699, 0.9996], ["Se", 0.0062, 0.6707, 0.1209], ["W", 0.1734, 0.1705, 0.0594], ["Se", 0.8401, 0.8373, 0.9981], ["Se", 0.8382, 0.836, 0.1199], ["W", 0.3393, 0.5033, 0.0593], ["Se", 0.0065, 0.1704, 0.9981], ["Se", 0.0066, 0.17, 0.1208], ["W", 0.506, 0.8371, 0.0596], ["Se", 0.1728, 0.5036, 0.9982], ["Se", 0.1732, 0.5031, 0.1211], ["W", 0.5065, 0.3373, 0.0592], ["Se", 0.173, 0.0035, 0.9979], ["Se", 0.1735, 0.004, 0.1205], ["W", 0.672, 0.6691, 0.059], ["Se", 0.3397, 0.3369, 0.9977], ["Se", 0.3398, 0.3371, 0.1207], ["W", 0.8401, 0.0045, 0.0595], ["Se", 0.506, 0.6703, 0.998], ["Se", 0.5062, 0.6702, 0.1205], ["W", 0.673, 0.1715, 0.0597], ["Se", 0.3397, 0.8368, 0.9982], ["Se", 0.3401, 0.838, 0.1209], ["W", 0.8387, 0.5026, 0.0597], ["Se", 0.5068, 0.1708, 0.9979], ["Se", 0.5058, 0.1707, 0.1209], ["W", 0.0069, 0.8376, 0.0596], ["Se", 0.6736, 0.5034, 0.9978], ["Se", 0.6723, 0.5036, 0.1208], ["W", 0.0062, 0.337, 0.0596], ["Se", 0.6735, 0.0053, 0.9989], ["Se", 0.6731, 0.004, 0.1208], ["Hf", 0.5477, 0.3081, 0.5531], ["O", 0.1599, 0.4549, 0.6147], ["O", 0.21, 0.453, 0.3622], ["Sc", 0.0414, 0.9993, 0.687], ["O", 0.6433, 0.7305, 0.6023], ["O", 0.0925, 0.6403, 0.5826], ["O", 0.0692, 0.8282, 0.6902], ["O", 0.068, 0.3558, 0.7192], ["Hf", 0.2971, 0.1731, 0.7558], ["Hf", 0.2442, 0.6624, 0.6429], ["O", 0.3357, 0.2373, 0.5817], ["O", 0.9698, 0.7107, 0.8852], ["Hf", 0.8047, 0.4657, 0.4378], ["Hf", 0.9335, 0.2343, 0.5859], ["O", 0.8096, 0.1641, 0.52], ["O", 0.0946, 0.6219, 0.6915], ["O", 0.5572, 0.8729, 0.5167], ["Sc", 0.0149, 0.4796, 0.7503], ["Hf", 0.6089, 0.6881, 0.4243], ["O", 0.0982, 0.8735, 0.4622], ["Sc", 0.5183, 0.661, 0.5448], ["Hf", 0.3058, 0.0235, 0.491], ["Sc", 0.0336, 0.9783, 0.2892], ["O", 0.3311, 0.5059, 0.5113], ["O", 0.2788, 0.8664, 0.6223], ["O", 0.0665, 0.1837, 0.6343], ["O", 0.7972, 0.0541, 0.6913], ["O", 0.1388, 0.529, 0.4625], ["O", 0.9591, 0.9062, 0.6212], ["O", 0.9767, 0.4032, 0.5382], ["O", 0.3692, 0.2965, 0.3471], ["O", 0.6613, 0.8891, 0.8897], ["Sc", 0.1838, 0.5321, 0.5426], ["O", 0.4658, 0.4873, 0.431], ["Hf", 0.3339, 0.0799, 0.6179], ["O", 0.3611, 0.6924, 0.579], ["O", 0.0129, 0.9743, 0.2189], ["O", 0.2804, 0.0926, 0.4173], ["O", 0.7729, 0.1219, 0.3501], ["O", 0.9837, 0.7715, 0.3042], ["O", 0.6665, 0.901, 0.4226], ["O", 0.9214, 0.1066, 0.4429], ["Sc", 0.6985, 0.5925, 0.6086], ["Sc", 0.1237, 0.7064, 0.4412], ["O", 0.2772, 0.2327, 0.8211], ["O", 0.7146, 0.4209, 0.5951], ["O", 0.5728, 0.9563, 0.6274], ["Hf", 0.8532, 0.726, 0.3631], ["O", 0.1254, 0.1993, 0.2776], ["O", 0.1859, 0.1116, 0.5032], ["Sc", 0.0496, 0.0548, 0.5666], ["Hf", 0.0605, 0.7928, 0.6122], ["O", 0.2167, 0.6468, 0.7773], ["Hf", 0.8911, 0.5131, 0.5573], ["O", 0.1684, 0.9604, 0.5685], ["O", 0.2469, 0.0894, 0.6785], ["Sc", 0.7598, 0.8982, 0.6402], ["O", 0.5127, 0.2947, 0.7632], ["O", 0.8879, 0.6214, 0.6377], ["Hf", 0.6901, 0.2865, 0.7875], ["O", 0.8045, 0.9925, 0.7906], ["O", 0.9932, 0.6807, 0.7744], ["O", 0.4827, 0.0523, 0.4338], ["Sc", 0.7663, 0.9742, 0.5043], ["O", 0.8404, 0.3151, 0.4252], ["O", 0.7218, 0.3951, 0.5065], ["O", 0.898, 0.8665, 0.4159], ["O", 0.8465, 0.3104, 0.6295], ["O", 0.6611, 0.6659, 0.3575], ["O", 0.7376, 0.6244, 0.7636], ["O", 0.3646, 0.825, 0.7052], ["O", 0.6864, 0.7418, 0.4964], ["O", 0.9524, 0.6078, 0.4877], ["Hf", 0.8508, 0.6406, 0.8293], ["O", 0.6401, 0.1732, 0.7158], ["O", 0.6002, 0.8012, 0.7006], ["O", 0.2103, 0.2861, 0.4332], ["O", 0.6182, 0.137, 0.8321], ["O", 0.7568, 0.4466, 0.8324], ["O", 0.6556, 0.5043, 0.6775], ["O", 0.5072, 0.0967, 0.3367], ["Sc", 0.4464, 0.8991, 0.5684], ["O", 0.7572, 0.7555, 0.8374], ["Sc", 0.6551, 0.1732, 0.3853], ["O", 0.0523, 0.0929, 0.3664], ["O", 0.8431, 0.0273, 0.5813], ["Hf", 0.1964, 0.356, 0.6727], ["Hf", 0.1908, 0.8008, 0.7426], ["Sc", 0.5365, 0.4694, 0.7374], ["O", 0.2614, 0.9823, 0.7682], ["Hf", 0.0726, 0.0536, 0.4421], ["Hf", 0.7055, 0.7961, 0.763], ["Sc", 0.6565, 0.9915, 0.833], ["O", 0.5108, 0.6139, 0.7724], ["O", 0.2298, 0.0029, 0.3072], ["Hf", 0.4457, 0.3099, 0.4138], ["O", 0.3442, 0.3501, 0.7121], ["Hf", 0.7079, 0.3319, 0.665], ["O", 0.0877, 0.1304, 0.7418], ["Sc", 0.9512, 0.2838, 0.4738], ["O", 0.5402, 0.4851, 0.5586], ["O", 0.2815, 0.8135, 0.3947], ["O", 0.4355, 0.26, 0.4879], ["Sc", 0.9215, 0.1601, 0.7479], ["O", 0.8253, 0.4484, 0.7245], ["Hf", 0.8741, 0.6509, 0.7096], ["Sc", 0.2903, 0.3107, 0.521], ["O", 0.3234, 0.5731, 0.6861], ["Hf", 0.1938, 0.2798, 0.3459], ["Hf", 0.8841, 0.7562, 0.4868], ["Hf", 0.2796, 0.4969, 0.4307], ["Hf", 0.3375, 0.9944, 0.3682], ["O", 0.3046, 0.8413, 0.4962], ["Hf", 0.3962, 0.6872, 0.7483], ["O", 0.7506, 0.6161, 0.436], ["O", 0.6306, 0.3455, 0.3983], ["Hf", 0.5872, 0.9774, 0.6985], ["O", 0.8777, 0.2947, 0.7829], ["O", 0.854, 0.8926, 0.3226], ["O", 0.429, 0.6878, 0.427], ["O", 0.8443, 0.8293, 0.7077], ["O", 0.9536, 0.6248, 0.392], ["Hf", 0.8294, 0.0042, 0.3757], ["Sc", 0.4607, 0.8686, 0.4496], ["O", 0.5278, 0.2142, 0.6293], ["O", 0.444, 0.0803, 0.5482], ["O", 0.0888, 0.2566, 0.5369], ["O", 0.9372, 0.9495, 0.5065], ["O", 0.8765, 0.6942, 0.5573], ["O", 0.5396, 0.8692, 0.7792], ["H", 0.1246, 0.2217, 0.2436], ["H", 0.2996, 0.0721, 0.2868], ["H", 0.0454, 0.7375, 0.3044], ["H", 0.9505, 0.8935, 0.2017], ["H", 0.016, 0.7172, 0.9154], ["H", 0.7445, 0.804, 0.8649], ["H", 0.1961, 0.2213, 0.8358], ["H", 0.6248, 0.8687, 0.9224]]}, "structure_after_r2scan": {"lattice_angstrom": [[11.424, 0.0, 0.0], [-5.712, 9.894, 0.0], [0.0, 0.0, 27.112]], "sites_fractional": [["W", 0.1946, 0.6803, 0.0604], ["Se", 0.8602, 0.3469, 0.9984], ["Se", 0.8604, 0.3473, 0.1218], ["W", 0.3603, 0.0137, 0.0598], ["Se", 0.0282, 0.6804, 0.9994], ["Se", 0.027, 0.6806, 0.1216], ["W", 0.1936, 0.1798, 0.0599], ["Se", 0.8603, 0.8473, 0.998], ["Se", 0.8582, 0.8452, 0.1203], ["W", 0.3596, 0.5131, 0.0598], ["Se", 0.0269, 0.1804, 0.9983], ["Se", 0.0271, 0.18, 0.1217], ["W", 0.5274, 0.8475, 0.06], ["Se", 0.1931, 0.5135, 0.9984], ["Se", 0.1937, 0.5131, 0.1218], ["W", 0.527, 0.347, 0.0597], ["Se", 0.1938, 0.0136, 0.998], ["Se", 0.1942, 0.0138, 0.1216], ["W", 0.6929, 0.679, 0.0592], ["Se", 0.36, 0.3466, 0.9982], ["Se", 0.3602, 0.3467, 0.1214], ["W", 0.8602, 0.014, 0.0599], ["Se", 0.5261, 0.6798, 0.9982], ["Se", 0.527, 0.6799, 0.1212], ["W", 0.6936, 0.1808, 0.0602], ["Se", 0.3605, 0.8468, 0.9984], ["Se", 0.3611, 0.8477, 0.1217], ["W", 0.8598, 0.5133, 0.06], ["Se", 0.5272, 0.1803, 0.9982], ["Se", 0.5264, 0.1804, 0.1216], ["W", 0.0275, 0.8478, 0.0599], ["Se", 0.6938, 0.5129, 0.9978], ["Se", 0.6932, 0.5135, 0.1213], ["W", 0.0268, 0.3469, 0.0601], ["Se", 0.6943, 0.0155, 0.9988], ["Se", 0.6938, 0.0139, 0.1218], ["Hf", 0.5441, 0.3041, 0.5528], ["O", 0.1524, 0.4525, 0.6153], ["O", 0.2093, 0.4527, 0.3623], ["Sc", 0.0365, 0.9968, 0.6875], ["O", 0.6383, 0.7275, 0.6023], ["O", 0.0868, 0.6382, 0.5815], ["O", 0.0635, 0.8257, 0.6903], ["O", 0.0621, 0.3537, 0.7195], ["Hf", 0.2917, 0.1718, 0.7556], ["Hf", 0.238, 0.6595, 0.6435], ["O", 0.3221, 0.2291, 0.5823], ["O", 0.962, 0.7022, 0.8841], ["Hf", 0.7969, 0.4631, 0.4372], ["Hf", 0.9278, 0.2318, 0.5866], ["O", 0.8039, 0.1613, 0.5201], ["O", 0.0879, 0.6202, 0.6911], ["O", 0.5517, 0.8679, 0.5171], ["Sc", 0.0086, 0.4771, 0.7507], ["Hf", 0.6035, 0.6842, 0.4242], ["O", 0.091, 0.8699, 0.4633], ["Sc", 0.5127, 0.6609, 0.5447], ["Hf", 0.2889, 0.0176, 0.4959], ["Sc", 0.0308, 0.9772, 0.2895], ["O", 0.3267, 0.5057, 0.5117], ["O", 0.27, 0.863, 0.623], ["O", 0.0596, 0.1818, 0.6345], ["O", 0.7918, 0.0505, 0.6913], ["O", 0.1328, 0.5248, 0.4626], ["O", 0.9601, 0.9074, 0.6205], ["O", 0.9683, 0.3997, 0.5387], ["O", 0.3638, 0.2918, 0.3476], ["O", 0.6492, 0.8797, 0.8893], ["Sc", 0.1764, 0.5269, 0.5433], ["O", 0.4612, 0.484, 0.433], ["Hf", 0.3299, 0.0785, 0.6188], ["O", 0.354, 0.6895, 0.5791], ["O", 0.0154, 0.9749, 0.2192], ["O", 0.2772, 0.0859, 0.4191], ["O", 0.7712, 0.1199, 0.3489], ["O", 0.9793, 0.7699, 0.3037], ["O", 0.6635, 0.8968, 0.4228], ["O", 0.9183, 0.1063, 0.4427], ["Sc", 0.6916, 0.5876, 0.6078], ["Sc", 0.1164, 0.7017, 0.44], ["O", 0.2743, 0.2309, 0.8208], ["O", 0.711, 0.4173, 0.5948], ["O", 0.5625, 0.9555, 0.6275], ["Hf", 0.847, 0.724, 0.362], ["O", 0.1234, 0.1983, 0.2775], ["O", 0.1757, 0.114, 0.503], ["Sc", 0.0462, 0.0561, 0.5664], ["Hf", 0.0561, 0.7908, 0.6119], ["O", 0.2093, 0.6434, 0.7772], ["Hf", 0.8864, 0.5126, 0.5565], ["O", 0.1657, 0.9569, 0.5655], ["O", 0.2416, 0.0862, 0.679], ["Sc", 0.7567, 0.8951, 0.6406], ["O", 0.5074, 0.2914, 0.7613], ["O", 0.8839, 0.6199, 0.6371], ["Hf", 0.6824, 0.2822, 0.7868], ["O", 0.7987, 0.9901, 0.7907], ["O", 0.9862, 0.6779, 0.7741], ["O", 0.4919, 0.0493, 0.4279], ["Sc", 0.7614, 0.9718, 0.5043], ["O", 0.8363, 0.3155, 0.4246], ["O", 0.7143, 0.3932, 0.5059], ["O", 0.8952, 0.864, 0.4153], ["O", 0.8405, 0.305, 0.6308], ["O", 0.6535, 0.6607, 0.3574], ["O", 0.7313, 0.6222, 0.7628], ["O", 0.3586, 0.8226, 0.7057], ["O", 0.6804, 0.7374, 0.4964], ["O", 0.946, 0.6046, 0.4873], ["Hf", 0.8419, 0.6359, 0.8288], ["O", 0.6353, 0.1704, 0.7154], ["O", 0.5948, 0.7988, 0.6999], ["O", 0.2107, 0.2841, 0.4318], ["O", 0.6095, 0.1311, 0.8302], ["O", 0.7474, 0.4425, 0.8311], ["O", 0.6517, 0.5015, 0.6769], ["O", 0.5027, 0.1005, 0.3334], ["Sc", 0.4387, 0.8955, 0.5676], ["O", 0.7498, 0.7521, 0.8369], ["Sc", 0.6517, 0.1752, 0.3813], ["O", 0.0477, 0.0917, 0.3661], ["O", 0.838, 0.0245, 0.5814], ["Hf", 0.1902, 0.354, 0.6731], ["Hf", 0.184, 0.7985, 0.7428], ["Sc", 0.5317, 0.4675, 0.7367], ["O", 0.2542, 0.9804, 0.7678], ["Hf", 0.0676, 0.0503, 0.441], ["Hf", 0.6995, 0.7939, 0.7627], ["Sc", 0.6504, 0.9872, 0.8336], ["O", 0.5047, 0.6114, 0.7717], ["O", 0.2248, 0.0029, 0.3096], ["Hf", 0.4359, 0.3051, 0.4148], ["O", 0.3388, 0.3481, 0.7118], ["Hf", 0.7029, 0.3299, 0.6651], ["O", 0.0831, 0.1301, 0.7412], ["Sc", 0.9448, 0.2824, 0.4738], ["O", 0.5301, 0.4769, 0.5589], ["O", 0.277, 0.8114, 0.395], ["O", 0.4266, 0.2523, 0.489], ["Sc", 0.9157, 0.1583, 0.7483], ["O", 0.82, 0.4462, 0.7241], ["Hf", 0.8686, 0.6487, 0.7091], ["Sc", 0.2884, 0.3117, 0.522], ["O", 0.3172, 0.5704, 0.6865], ["Hf", 0.1905, 0.2789, 0.3454], ["Hf", 0.8786, 0.7543, 0.4868], ["Hf", 0.2754, 0.4944, 0.4309], ["Hf", 0.3391, 0.9941, 0.3687], ["O", 0.3031, 0.8438, 0.4965], ["Hf", 0.3894, 0.6843, 0.7487], ["O", 0.7466, 0.6155, 0.4355], ["O", 0.622, 0.3432, 0.3992], ["Hf", 0.5816, 0.9742, 0.6983], ["O", 0.8711, 0.2925, 0.7825], ["O", 0.8494, 0.8899, 0.3229], ["O", 0.4237, 0.6848, 0.4265], ["O", 0.8386, 0.8277, 0.7068], ["O", 0.9491, 0.6234, 0.392], ["Hf", 0.8248, 0.0022, 0.3758], ["Sc", 0.4569, 0.8665, 0.4489], ["O", 0.5213, 0.2145, 0.6298], ["O", 0.4383, 0.0777, 0.5496], ["O", 0.0855, 0.2605, 0.5374], ["O", 0.9307, 0.9469, 0.5067], ["O", 0.8684, 0.6915, 0.5571], ["O", 0.5357, 0.8647, 0.7792], ["H", 0.1223, 0.2162, 0.2429], ["H", 0.2941, 0.0727, 0.2892], ["H", 0.0408, 0.7356, 0.3024], ["H", 0.9495, 0.8947, 0.2023], ["H", 0.0214, 0.7346, 0.9118], ["H", 0.7339, 0.7993, 0.8642], ["H", 0.2048, 0.2147, 0.844], ["H", 0.6055, 0.8414, 0.92]]}, "definitions": "The barrier for holes is the channel's valence edge less the insulator's, and that for electrons is the insulator's conduction edge less the channel's. By our own rule, the glass's valence edge passes over one filled level for every 20 anions, which in oxides usually puts it 0.2 to 0.7 eV under the highest, and with nitrogen can put it further. Its conduction edge passes over up to as many empty levels that are spread over fewer than ten atoms.", "run_times": ["r²SCAN and HSE06 on the channel in our DFT code, 2 runs (3 to 12 atoms): 24 to 45 s each on 16 vCPUs (AMD EPYC, Intel Xeon).", "melt, quench and vibrations of the glass with PET-MAD, 6 runs (98 atoms): 1,134 to 1,281 s each on 4 vCPUs (Intel Xeon).", "r²SCAN relaxation of the glass in our DFT code, 6 runs (98 atoms): 154 to 332 s each on 16 vCPUs (AMD EPYC, Intel Xeon).", "levels of the glass in our DFT code, once with HSE06 and twice with dielectric-dependent PBE0, 6 runs (98 atoms): 350 to 711 s each on 16 vCPUs (AMD EPYC, Intel Xeon).", "melt and quench of the film with PET-MAD, 16 runs (138 atoms): 1,735 to 2,803 s each on 4 vCPUs (AMD EPYC).", "relaxation of the sheet on the film with PET-MAD and D3, 16 runs (174 atoms): 469 to 743 s each on 4 vCPUs (AMD EPYC).", "r²SCAN+rVV10 relaxation of the stack in our DFT code, 16 runs (174 atoms): 105 to 289 s each on 16 vCPUs (AMD EPYC, Intel Xeon)."]}